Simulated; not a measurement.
{"material": "amorphous SiO₂/largely crystalline HfO₂ with an oxide layer of Be, at 10.9×10¹⁴ cations/cm²", "family": "thinner and thicker dipole layers between amorphous silica and largely crystalline hafnia", "design": {"dopant": "Be", "codopant": null, "share": 50, "cations": 12}, "added_cations_1e14_per_cm2": {"Be": 10.88}, "method": "Learned potentials made this structure. NEP89 quenched the two films, and PET-MAD relaxed them, and then, with every mass set to 25 u, melted the middle of the stack at 5000 K, held it at 3200 K for 4.5 ps, cooled it to 1400 K in 9 ps and then to 100 K, and relaxed it. r²SCAN at 500 eV (PAW, Γ point, dipole correction) then relaxed it for up to 12 steps, towards 0.12 eV/Å. Atoms tagged 0 stayed where the potentials put them, and those tagged 2 moved as one body. The undoped stacks' and crystalline oxides' values were calculated beforehand in the DFT code, with the same PAW files. A threshold shift is the vacuum step of a blank, which is the same stack with a layer of HfO₂, less this stack's. The blank's layer has as many cations as this one. What HSE06 adds to the blank is taken from a blank with eight. No cell was tested for whether bonds still join the silica to the hafnia.", "check_against_measurements": "At this dose the method failed its check. With La, Al and Y, mean shifts from the blank were 0.37 V off, where predicting no shift gives 0.29, though the three came out in the measured order. From the stack with no layer, which wasn't the check's zero, they were 0.20 V off. The measured values were interpolated or scaled from other doses, and the other elements and quantities are unchecked at this one. No measured shift was compared for Be.", "limits": "There is no silicon channel, gate metal or fixed charge, and the layer was put at the interface by hand. The potentials have no explicit long-range electrostatics. PET-MAD's energies favour large dipoles more than r²SCAN's do, so it probably exaggerates differences between layers. The slab's free faces can set its gap. The melt's height is fixed by an assumed volume for each oxide, which the added thickness mostly repeats.", "note": "This is one small glass. Its step scatters from glass to glass by 0.6 to 1.2 V, depending on the layer, so only the mean of many is a prediction. A state's shares are as the DFT code divides it among the atoms, and another division would give other shares.", "zero_of_the_shifts": "The blank only adds HfO₂ to HfO₂, which should shift nothing, yet its vacuum step lies 0.41 ± 0.05 V from that of the stack with no layer, for an unknown cause. So the zero of these shifts is unsure by about that much, and those from the blank were mostly more negative than the measured ones. This layer's mean shift is negative from the blank and positive from the stack with no layer, so the calculation doesn't show which way it moves a threshold.", "threshold_shift_of_all_cells_V": {"mean": -0.054, "standard_error": 0.084, "cells": 128, "mean_from_the_stack_with_no_layer": 0.356}, "r2SCAN": {"vacuum_step_hafnia_less_silica_eV": -2.023, "slab_gap_eV": 3.992, "highest_filled_state_shares": {"O": 0.94, "Si": 0.03, "Hf": 0.0, "Be": 0.02}, "lowest_empty_state_shares": {"O": 0.39, "Si": 0.0, "Hf": 0.6, "Be": 0.0}, "threshold_shift_V": 0.085, "largest_force_left_eV_per_angstrom": 0.542, "dopants": {"Be": {"effective_coordination_number": 3.12, "oxygen_bond_angstrom": 1.567, "share_of_its_oxygens_on_Si": 0.54, "share_of_its_oxygens_on_Hf": 0.57}}, "Si_O_Si_bridges": 39, "oxygens_on_one_Si": 19, "O_O_bonds": 0}, "structure_from_the_learned_potentials": {"cell_angstrom": [10.5, 10.5, 28.0], "elements": "O O Si O O O O Si O O O Si O O O Si O Si Si O O O O O O O Si O Si Si O O O Si O O Si O Si O Si O O O O Si O O Si O Si O O O O Si O O Si O O Si Si O O Si Si O Si Si O O O Hf O Hf O Hf Hf Hf Hf Hf O O O O O Hf O O O O O O O Hf O Hf O Hf O Hf O O Hf O Hf O Hf O O O Hf O O O O Hf O O O O O Hf O Hf Hf O O O Hf O Hf O O O O Hf O Hf O O O O Be O O O Be O O Be O O Be O O Be Be Be Be O Be O O Be Be Be", "tags": "011101100111100111110100110110010101000001100110000011000111101100001101111222121222221211121211222122211122121111222122121211211211111122222121111111111111111111111111", "positions_angstrom": [[8.967, 6.445, 8.261], [0.072, 9.449, 12.415], [1.864, 6.829, 12.904], [4.509, 6.985, 9.689], [9.405, 0.626, 8.147], [7.707, 7.23, 10.267], [6.276, 5.033, 10.672], [9.169, 3.607, 6.392], [5.308, 5.463, 5.433], [7.387, 4.018, 15.303], [6.338, 0.926, 14.561], [5.186, 0.003, 15.076], [4.527, 8.184, 11.921], [7.286, 8.563, 8.025], [1.901, 3.538, 7.674], [2.804, 2.965, 11.57], [9.7, 3.979, 13.728], [2.076, 4.354, 9.041], [9.732, 10.384, 9.512], [3.118, 9.3, 9.828], [4.008, 9.13, 7.514], [3.694, 4.622, 9.147], [6.119, 5.39, 7.866], [0.86, 5.498, 8.934], [5.658, 10.42, 11.564], [7.099, 8.193, 12.699], [3.455, 10.267, 8.509], [8.033, 5.73, 12.48], [5.788, 9.042, 12.43], [6.698, 5.622, 6.314], [3.082, 10.198, 5.352], [0.626, 0.361, 10.253], [2.336, 0.606, 7.685], [0.401, 2.866, 13.561], [7.866, 4.524, 5.967], [2.853, 5.739, 13.508], [9.377, 0.523, 6.52], [7.292, 7.122, 5.958], [1.704, 3.716, 6.071], [3.676, 7.601, 5.218], [1.979, 0.696, 6.091], [5.592, 4.845, 16.825], [5.318, 9.12, 14.124], [3.804, 6.419, 7.398], [4.608, 0.813, 9.032], [5.954, 4.884, 15.199], [5.843, 2.414, 10.706], [8.884, 2.026, 6.068], [8.414, 7.812, 8.935], [9.402, 3.874, 7.977], [4.685, 5.792, 8.589], [0.396, 0.261, 5.943], [1.835, 3.438, 10.352], [2.283, 7.268, 11.372], [2.661, 4.949, 5.508], [9.754, 5.168, 8.882], [0.123, 4.007, 5.71], [9.047, 4.932, 10.315], [10.289, 0.333, 11.695], [4.053, 3.981, 11.882], [8.846, 0.267, 10.856], [7.172, 8.71, 6.391], [7.702, 5.708, 10.888], [3.446, 1.495, 11.335], [8.358, 9.813, 6.022], [4.127, 9.036, 5.897], [3.829, 6.07, 5.815], [2.122, 2.226, 5.515], [3.581, 7.94, 10.623], [4.935, 1.125, 10.656], [5.762, 9.239, 5.725], [9.656, 8.798, 9.203], [10.385, 7.677, 15.963], [7.303, 3.486, 17.446], [0.549, 2.049, 18.73], [3.907, 9.682, 21.247], [0.406, 5.8, 22.727], [2.154, 1.845, 22.35], [1.962, 0.859, 15.502], [7.403, 4.438, 21.257], [4.165, 8.441, 17.599], [2.156, 7.097, 22.355], [9.145, 5.848, 20.775], [7.407, 8.245, 22.782], [9.143, 0.597, 20.764], [0.405, 8.243, 22.778], [0.484, 10.218, 14.985], [0.405, 4.434, 21.252], [9.538, 10.414, 17.046], [0.25, 6.524, 12.907], [7.379, 1.93, 18.863], [5.658, 8.567, 20.966], [9.66, 5.248, 16.809], [2.154, 5.847, 20.772], [8.664, 7.788, 18.023], [10.106, 8.468, 14.049], [7.403, 2.992, 22.78], [7.405, 9.684, 21.247], [9.152, 3.321, 20.963], [9.279, 6.036, 18.68], [9.154, 8.567, 20.963], [0.404, 9.682, 21.248], [7.4, 0.55, 22.721], [0.451, 4.666, 19.038], [0.357, 8.76, 17.538], [0.413, 10.036, 19.191], [9.151, 1.847, 22.349], [5.653, 3.321, 20.966], [2.244, 0.886, 18.741], [5.656, 5.849, 20.773], [3.967, 9.922, 19.071], [7.302, 9.879, 19.032], [0.543, 3.524, 17.245], [2.228, 7.608, 17.107], [3.906, 0.548, 22.72], [2.157, 3.318, 20.96], [0.405, 2.991, 22.772], [9.241, 1.021, 18.651], [5.652, 0.598, 20.762], [3.906, 8.242, 22.777], [6.191, 6.402, 14.543], [2.155, 8.568, 20.963], [3.819, 7.15, 19.132], [5.657, 7.096, 22.36], [4.14, 7.602, 15.728], [3.975, 3.549, 17.502], [5.653, 1.843, 22.35], [8.578, 9.74, 14.582], [5.639, 2.325, 17.148], [0.397, 0.55, 22.72], [5.673, 0.805, 18.581], [3.713, 0.582, 14.759], [2.172, 6.056, 18.642], [2.086, 10.126, 17.14], [2.244, 4.757, 17.05], [7.629, 4.765, 18.971], [7.402, 5.801, 22.737], [9.154, 7.098, 22.359], [3.902, 2.99, 22.779], [3.905, 4.434, 21.254], [2.152, 0.595, 20.767], [2.373, 2.223, 17.034], [3.905, 5.8, 22.729], [3.771, 4.594, 19.133], [5.464, 3.818, 11.062], [0.492, 7.228, 18.896], [1.87, 3.154, 12.909], [8.815, 6.699, 14.436], [8.537, 3.167, 14.602], [3.971, 1.964, 18.935], [9.158, 2.698, 17.287], [7.46, 6.853, 13.488], [4.762, 4.157, 14.452], [5.99, 7.674, 18.285], [9.507, 0.261, 15.44], [0.824, 2.572, 15.139], [5.261, 10.093, 16.715], [5.313, 6.826, 19.436], [7.781, 0.575, 14.423], [7.337, 8.471, 18.347], [9.489, 6.444, 15.792], [1.864, 7.955, 14.16], [9.445, 5.628, 13.254], [10.423, 1.608, 12.663], [8.79, 1.673, 14.832], [3.861, 4.649, 13.314], [5.236, 7.619, 14.706], [2.603, 7.532, 15.483]]}, "structure_after_r2SCAN": {"cell_angstrom": [10.5, 10.5, 28.0], "elements": "O O Si O O O O Si O O O Si O O O Si O Si Si O O O O O O O Si O Si Si O O O Si O O Si O Si O Si O O O O Si O O Si O Si O O O O Si O O Si O O Si Si O O Si Si O Si Si O O O Hf O Hf O Hf Hf Hf Hf Hf O O O O O Hf O O O O O O O Hf O Hf O Hf O Hf O O Hf O Hf O Hf O O O Hf O O O O Hf O O O O O Hf O Hf Hf O O O Hf O Hf O O O O Hf O Hf O O O O Be O O O Be O O Be O O Be O O Be Be Be Be O Be O O Be Be Be", "tags": "011101100111100111110100110110010101000001100110000011000111101100001101111222121222221211121211222122211122121111222122121211211211111122222121111111111111111111111111", "positions_angstrom": [[8.967, 6.445, 8.261], [0.553, 10.134, 12.436], [2.008, 7.064, 12.904], [4.661, 7.007, 9.679], [9.405, 0.626, 8.147], [7.655, 7.274, 10.238], [6.34, 5.15, 11.05], [9.169, 3.607, 6.392], [5.308, 5.463, 5.433], [7.56, 4.674, 15.058], [6.759, 1.567, 14.224], [5.568, 0.712, 14.805], [4.869, 8.451, 11.822], [7.286, 8.563, 8.025], [1.901, 3.538, 7.674], [2.859, 2.996, 11.698], [9.924, 4.562, 13.565], [2.074, 4.347, 9.072], [9.788, 10.396, 9.492], [3.189, 9.318, 9.837], [4.008, 9.13, 7.514], [3.686, 4.66, 9.196], [6.119, 5.39, 7.866], [0.86, 5.498, 8.934], [5.883, 10.767, 11.4], [7.44, 8.726, 12.545], [3.455, 10.267, 8.509], [8.239, 6.155, 12.488], [6.062, 9.443, 12.275], [6.698, 5.622, 6.314], [3.082, 10.198, 5.352], [0.695, 0.553, 10.057], [2.336, 0.606, 7.685], [0.264, 3.114, 13.559], [7.866, 4.524, 5.967], [2.566, 5.691, 13.515], [9.377, 0.523, 6.52], [7.292, 7.122, 5.958], [1.704, 3.716, 6.071], [3.676, 7.601, 5.218], [1.979, 0.696, 6.091], [6.006, 5.759, 16.692], [5.629, 9.737, 13.948], [3.804, 6.419, 7.398], [4.608, 0.813, 9.032], [6.165, 5.569, 15.05], [5.748, 2.697, 10.484], [8.884, 2.026, 6.068], [8.414, 7.812, 8.935], [9.402, 3.874, 7.977], [4.685, 5.792, 8.589], [0.396, 0.261, 5.943], [1.887, 3.559, 10.505], [2.623, 7.343, 11.435], [2.661, 4.949, 5.508], [9.754, 5.168, 8.882], [0.123, 4.007, 5.71], [9.038, 4.985, 10.334], [10.442, 0.772, 11.517], [4.081, 4.028, 12.12], [8.977, 0.353, 10.854], [7.172, 8.71, 6.391], [7.768, 5.825, 10.976], [3.524, 1.574, 11.322], [8.358, 9.813, 6.022], [4.127, 9.036, 5.897], [3.829, 6.07, 5.815], [2.122, 2.226, 5.515], [3.837, 8.04, 10.62], [4.974, 1.33, 10.537], [5.762, 9.239, 5.725], [9.661, 8.798, 9.255], [10.612, 8.391, 15.869], [7.662, 4.444, 17.328], [0.874, 2.968, 18.445], [4.238, 10.716, 21.031], [0.736, 6.835, 22.511], [2.485, 2.88, 22.134], [2.333, 1.717, 15.207], [7.733, 5.472, 21.041], [4.419, 9.415, 17.396], [2.486, 8.132, 22.139], [9.476, 6.882, 20.56], [7.738, 9.28, 22.566], [9.474, 1.631, 20.548], [0.736, 9.278, 22.562], [0.892, 10.849, 14.981], [0.735, 5.469, 21.036], [9.769, 11.259, 16.829], [0.373, 7.128, 12.783], [7.694, 2.92, 18.728], [5.988, 9.602, 20.75], [9.748, 6.016, 16.674], [2.485, 6.881, 20.556], [8.914, 8.711, 17.834], [10.443, 9.032, 13.915], [7.733, 4.027, 22.564], [7.735, 10.718, 21.031], [9.482, 4.356, 20.748], [9.6, 7.01, 18.5], [9.485, 9.602, 20.747], [0.734, 10.717, 21.033], [7.73, 1.585, 22.506], [0.759, 5.625, 18.835], [0.708, 9.705, 17.265], [0.742, 10.981, 18.936], [9.481, 2.881, 22.134], [5.984, 4.355, 20.75], [2.599, 1.834, 18.489], [5.987, 6.884, 20.558], [4.324, 10.916, 18.873], [7.671, 10.882, 18.804], [0.82, 4.373, 16.988], [2.507, 8.502, 16.902], [4.237, 1.582, 22.504], [2.487, 4.352, 20.745], [0.736, 4.025, 22.557], [9.52, 1.916, 18.414], [5.983, 1.632, 20.546], [4.236, 9.276, 22.562], [6.358, 7.008, 14.279], [2.486, 9.602, 20.747], [4.109, 8.135, 18.926], [5.987, 8.131, 22.144], [4.466, 8.275, 15.632], [4.296, 4.481, 17.238], [5.983, 2.878, 22.134], [8.984, 10.435, 14.36], [5.999, 3.245, 16.95], [0.727, 1.584, 22.504], [6.004, 1.776, 18.368], [4.105, 1.323, 14.516], [2.468, 6.971, 18.422], [2.556, 11.01, 16.937], [2.491, 5.65, 16.828], [7.948, 5.738, 18.844], [7.732, 6.835, 22.522], [9.484, 8.132, 22.143], [4.232, 4.024, 22.564], [4.236, 5.468, 21.038], [2.483, 1.629, 20.551], [2.775, 3.091, 16.73], [4.235, 6.834, 22.513], [4.086, 5.571, 18.877], [5.446, 3.969, 11.195], [0.802, 8.194, 18.67], [1.979, 2.82, 13.122], [9.017, 7.38, 14.33], [8.697, 3.898, 14.376], [4.295, 2.95, 18.708], [9.412, 3.51, 17.034], [7.709, 7.405, 13.34], [4.781, 4.811, 14.68], [6.278, 8.695, 18.106], [9.879, 0.892, 15.266], [0.879, 3.237, 15.175], [5.645, 10.924, 16.457], [5.608, 7.804, 19.202], [8.195, 1.215, 14.057], [7.626, 9.456, 18.126], [9.653, 7.209, 15.687], [2.188, 8.255, 14.059], [9.655, 6.165, 13.174], [10.311, 2.209, 12.232], [9.224, 2.395, 14.424], [3.831, 4.882, 13.433], [5.523, 8.276, 14.592], [2.939, 8.184, 15.408]]}, "run_times": ["melt and quench of 2 cells with the learned potential PET-MAD, 64 runs (168 atoms): 2,757 to 4,748 s each on 4 vCPUs (AMD EPYC, Intel Xeon).", "r²SCAN relaxation, 128 runs (168 atoms): 110 to 756 s each on 16 vCPUs (AMD EPYC, Intel Xeon).", "HSE06 single point, 4 runs (168 atoms): 396 to 638 s each on 16 vCPUs (AMD EPYC, Intel Xeon)."]}